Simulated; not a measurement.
{"formula": "CdSnAsP", "space_group": "R3m", "property": "Seebeck coefficient against doping and temperature", "of": {"carriers": "electrons"}, "method": {"name": "Boltzmann equation at a constant relaxation time, on r²SCAN's bands with spin–orbit coupling and without rVV10", "program": "The DFT code and BoltzTraP2 26.3.1", "known_error": "In our tests on six undoped semimetals at 300 K, it had the wrong sign in four, and missed the measured coefficients by 9 to 177 μV/K. In later tests with the DFT code on ScAs and WSi₂, whose bands overlap by over 1 eV, it had the right signs, and missed their small coefficients by up to 7 μV/K. In our tests on 18 doped crystals with gaps under 1 eV in r²SCAN, it missed 76 measured coefficients by 24 μV/K in the median, and nine in ten by under 100."}, "notes": ["BoltzTraP2 interpolated the bands from 440 k-points that symmetry leaves distinct, and misses further points near the edges by about 1 meV.", "Each mass is that of one parabolic band with as many electrons and the same conductivity or Seebeck coefficient. Those are of the electrons alone, and count the undoped crystal's own among them.", "The values without an axis are for grains of all orientations side by side.", "While one sign of carrier conducts, the coefficient depends on how the relaxation time changes with energy, and not on its length. The second set of values has scattering in proportion to the density of states, which in doped crystals missed measurements by more, nearly always falling short, and sometimes had the wrong sign. Among undoped semimetals it had the measured sign in CoSi, NbP, NbAs, TaAs and ScAs, but on r²SCAN's bands not in Fe₂VAl.", "Doping only moves the Fermi level in the static crystal's bands, which is crude at 10²¹ per cm³. Phonon drag and polarons are left out, and whether the crystal can be so doped or so heated isn't calculated."], "caution": "Some of these results are doubtful; see the notes after them.", "values": {"net_doping_per_cm3": [1e+18, 1e+19, 1e+20, 1e+21], "seebeck_coefficient_microvolt_per_K": {"300 K": [-33, -52, -71, -26], "600 K": [-37, -47, -102, -52], "900 K": [-53, -59, -105, -76]}, "seebeck_coefficient_with_scattering_by_density_of_states_microvolt_per_K": {"300 K": [-103, -112, -63, -7], "600 K": [-99, -100, -75, -15], "900 K": [-85, -85, -76, -24]}, "seebeck_coefficient_by_axis_microvolt_per_K": {"a": {"300 K": [-36, -56, -73, -25], "600 K": [-38, -48, -100, -49], "900 K": [-48, -54, -99, -72]}, "c": {"300 K": [-16, -31, -59, -32], "600 K": [-30, -41, -115, -63], "900 K": [-87, -94, -146, -89]}}, "conductivity_over_relaxation_time_1e18_per_ohm_m_s": {"300 K": [3.6, 3.8, 9.9, 93], "600 K": [7.9, 8.1, 12, 92], "900 K": [13, 14, 17, 89]}, "conductivity_over_relaxation_time_by_axis_1e18_per_ohm_m_s": {"a": {"300 K": [4.7, 5.0, 13, 110], "600 K": [10, 11, 16, 110], "900 K": [18, 18, 22, 110]}, "c": {"300 K": [1.5, 1.6, 3.2, 58], "600 K": [2.9, 3.0, 4.3, 57], "900 K": [5.2, 5.3, 6.8, 55]}}, "undoped_seebeck_coefficient_microvolt_per_K": {"300 K": -31, "600 K": -36, "900 K": -52}, "undoped_seebeck_coefficient_with_scattering_by_density_of_states_microvolt_per_K": {"300 K": -101, "600 K": -99, "900 K": -85}, "undoped_seebeck_coefficient_by_axis_microvolt_per_K": {"a": {"300 K": -34, "600 K": -37, "900 K": -47}, "c": {"300 K": -14, "600 K": -29, "900 K": -86}}, "undoped_conductivity_over_relaxation_time_1e18_per_ohm_m_s": {"300 K": 3.6, "600 K": 7.9, "900 K": 13}, "undoped_conductivity_over_relaxation_time_by_axis_1e18_per_ohm_m_s": {"a": {"300 K": 4.7, "600 K": 10, "900 K": 18}, "c": {"300 K": 1.5, "600 K": 2.9, "900 K": 5.2}}, "undoped_carriers_of_each_sign_per_cm3": {"300 K": 2.4e+19, "600 K": 5.3e+19, "900 K": 9.2e+19}, "fermi_level_above_the_conduction_band_bottom_eV": {"300 K": [0.04, 0.05, 0.12, 0.5], "600 K": [0.05, 0.06, 0.13, 0.49], "900 K": [0.07, 0.08, 0.13, 0.47]}, "conductivity_mass_in_electron_masses": {"300 K": [0.3, 0.3, 0.29, 0.3], "600 K": [0.29, 0.29, 0.28, 0.31], "900 K": [0.29, 0.29, 0.28, 0.32]}, "seebeck_mass_in_electron_masses": {"300 K": [0.7, 0.7, 0.56, 0.87], "600 K": [0.62, 0.62, 0.61, 0.88], "900 K": [0.67, 0.67, 0.69, 0.88]}, "highest_power_factor_over_relaxation_time_1e10_W_per_m_K2_s": {"300 K": 8.3, "600 K": 28, "900 K": 53}, "doping_at_that_power_factor_per_cm3": {"300 K": 4e+20, "600 K": 5e+20, "900 K": 7e+20}, "seebeck_coefficient_at_that_power_factor_microvolt_per_K": {"300 K": -45, "600 K": -75, "900 K": -93}, "with_a_coefficient_of_at_least_100_microvolt_per_K": {"highest_power_factor_over_relaxation_time_1e10_W_per_m_K2_s": {"600 K": 21, "900 K": 53}, "doping_at_that_power_factor_per_cm3": {"600 K": 2e+20, "900 K": 5e+20}, "seebeck_coefficient_at_that_power_factor_microvolt_per_K": {"600 K": -100, "900 K": -100}}, "overlap_of_these_bands_eV": 0.05}, "structure": {"cell": {"a": 4.238, "c": 20.658}, "sites": [["Cd", "3a", 0, 0, 0], ["Sn", "3a", 0, 0, 0.4784], ["As", "3a", 0, 0, 0.8662], ["P", "3a", 0, 0, 0.3597]], "relaxed_in": "r²SCAN+rVV10", "starting_structure": "a calculated one from the Alexandria database"}, "ground_state": {"method": "r²SCAN+rVV10", "program": "dft", "energy_above_hull_meV_per_atom": 48, "magnetic_order": "none"}, "notes_on_the_results": {"notes": ["The undoped crystal's own electrons and holes change the coefficient by 10 μV/K or more up to 10¹⁹ per cm³ at 300 K, up to 10²⁰ at 600 K and up to 10²⁰ at 900 K, and the second set's often at heavier doping and lower temperature too. Those values hang on the overlap, and on giving electrons and holes the same relaxation time. r²SCAN can close a real gap. HSE06 gives these bands a gap of 0.05 eV.", "The bands have an overlap of 0.05 eV, against an overlap of 0.08 eV without spin–orbit coupling. A narrow gap or an overlap can change much with the method, and these results with it.", "Within 0.3 eV of their bottom, the conduction bands have minima at a point near k = (0, 0, 0.58) (2 valleys) and at the zone-boundary point k = (0, 0.5, 1) (3 valleys, 0.24 eV higher). Here k is in the reciprocal axes of the conventional cell. Valleys with a barrier of under 15 meV between them count as one.", "If the real crystal has a gap, even HSE06 may leave it too narrow or closed, since the structure was relaxed without one, which can move the bonds that set it.", "The undoped values hang on the overlap, and the coefficient above all on the assumption that electrons and holes have the same relaxation time.", "The highest power factor is sought among the dopings of 10¹⁷ to 10²¹ per cm³ that give the coefficient the carriers' own sign, and leave the Fermi level within 0.5 eV of the overlap. At 300, 600 and 900 K its coefficient is under 100 μV/K in size, so the carriers' own conduction of heat would leave a poor thermoelectric.", "The remaining notes are on the crystal's structure and ground state.", "Another structure of this formula, one from OQMD in space group Cc, lies 46 meV per atom below the crystal.", "The ground state's bands, in r²SCAN+rVV10, touch or overlap only slightly, and that functional can close a real gap."]}, "run_times": {"this_property": ["r²SCAN single point, 2 runs (4 atoms): 7 s (108 k-points) and 35 s (2,048 k-points) on 4 vCPUs (Intel Xeon).", "r²SCAN single point with band energies, 2 runs (4 atoms, 500 k-points): 12 s (bands at 21 k-points) and 22 s (bands at 213 k-points) on 4 vCPUs (Intel Xeon).", "r²SCAN single point with band energies (4 atoms, 500 k-points, bands at 664 k-points): 16 s on 16 vCPUs (Intel Xeon).", "r²SCAN+SOC single point with band energies, 4 runs (4 atoms, 500 k-points): from 11 s (bands at 156 k-points) to 31 s (bands at 162 k-points) on 16 vCPUs, summing to 71 s.", "BoltzTraP2, band interpolation and Boltzmann transport (4 atoms, 8 bands, 440 irreducible k-points): 22 s on 4 vCPUs (AMD EPYC).", "BoltzTraP2, band interpolation and search for valleys (4 atoms, 8 bands, 440 irreducible k-points): 22 s on 4 vCPUs (AMD EPYC).", "Together these used 31 vCPU-minutes."]}}